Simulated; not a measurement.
{"formula": "Ti6Co7Ga16", "space_group": "I4/mmm", "property": "orbital make-up of the electronic states", "method": {"name": "r²SCAN, with Löwdin's projections of the states", "program": "our DFT code", "known_error": "In our tests on 61 crystals, our DFT code and VASP agreed within 0.05 eV on a centre and 1 point on a share nine times in ten, but another choice of orbitals often changes a share by 10 to 60% of itself, and typically moves a centre by 0.1 eV, or by 0.3 for an early metal's d and 0.7 for a metal's p."}, "notes": ["Our DFT code projects the states on free atoms' orbitals, made orthogonal by Löwdin's method, and our own script averages over energy, so counts and shares are approximate.", "A shell's centre is the mean energy of the middle 80% of its filled states, over all its element's atoms, and its marks are the means around their 10% and 90% points. Its count includes its share of the bonds, so a formally empty shell has one too.", "Energies are from the Fermi level, and states are counted down to −12 eV, or −17 for Ti 3d, Ga 4s and Ga 4p. A shell may have gaps between its marks, so its centre is a mean and needn't be a level. Weight in a distant band can pull a mark far out, and the centre too.", "Densities of states are of both spins, and are converged to about 5%, except beside narrow peaks and in dips. Those at the Fermi level are averaged over about 0.1 eV, so beside a steep edge they take in its tail.", "The rest of the states lies in shells that aren't named, such as most elements' outer s, or in no orbital, as between the atoms. Most metals' empty p shells aren't projected on, so their neighbours' counts and shares take in part of that weight.", "The remaining notes are on the crystal's structure and ground state.", "r²SCAN puts the magnetic metals Cr, Fe and Co too low in energy beside many of their compounds, so one that has been made can seem unstable, most of all where that element is among its competing phases."], "caution": "The crystal's structure or ground state is in some doubt; see the notes after the results.", "structure": {"cell": {"a": 8.311, "c": 11.599}, "sites": [["Ti", "4e", 0, 0, 0.3121], ["Ti", "8h", 0.2968, 0.2968, 0], ["Co", "2a", 0, 0, 0], ["Co", "4c", 0, 0.5, 0], ["Co", "8f", 0.25, 0.25, 0.25], ["Ga", "16n", 0, 0.2431, 0.1216], ["Ga", "16n", 0, 0.3089, 0.3465]], "relaxed_in": "r²SCAN", "starting_structure": "a calculated one from the Materials Project"}, "values": {"filled_shells": {"Ti 3d": {"electrons_per_atom": 3.0, "centre_eV": -1.61, "lower_mark_eV": -5.0, "upper_mark_eV": -0.2}, "Co 3d": {"electrons_per_atom": 8.0, "centre_eV": -1.73, "lower_mark_eV": -3.5, "upper_mark_eV": -0.6}, "Ga 4s": {"electrons_per_atom": 1.0, "centre_eV": -7.23, "lower_mark_eV": -10.6, "upper_mark_eV": -3.5}, "Ga 4p": {"electrons_per_atom": 2.3, "centre_eV": -3.98, "lower_mark_eV": -8.8, "upper_mark_eV": -1.0}}, "states_at_the_fermi_level_per_eV_per_atom": 0.5, "mean_states_per_eV_per_atom_in_ranges_from_the_fermi_level": {"−1.5 to 0 eV": 0.98, "−0.3 to 0 eV": 0.68, "0 to 0.3 eV": 0.44, "0 to 1.5 eV": 0.61}, "shares_at_the_fermi_level_percent": {"Co 3d": 42, "Ti 3d": 38, "Ga 4p": 15, "Ga 4s": 1, "the rest": 3}, "states_at_the_fermi_level_per_eV_per_atom_of_its_element": {"Ti 3d": 0.9, "Co 3d": 0.87, "Ga 4s": 0.013, "Ga 4p": 0.14}}, "ground_state": {"method": "r²SCAN", "program": "our DFT code", "energy_above_hull_meV_per_atom": 67, "magnetic_order": "ferrimagnetic"}, "notes_on_the_results": {"notes": ["Within 1.5 eV of the Fermi level the density of states, per eV and atom and averaged over about 0.1 eV, is highest (1.64) at −1.40 eV. It stays above half of that from −2.03 to −0.68 eV, which reaches beyond those 1.5 eV. Within 1.5 eV of the Fermi level it is lowest (0.37) at +0.35 eV.", "The remaining notes are on the crystal's structure and ground state.", "The crystal's relaxation began in space group Fm-3m with 29 atoms in the primitive cell, and didn't keep that symmetry.", "DFT often gives a metal weak moments that the real one lacks, so this one's may not be real."]}, "run_times": {"this_property": ["Our DFT code, r²SCAN single point with density of states (29 atoms, 6×6×6 k-mesh, 11×11×11 k-mesh for the density of states, spin-polarised): 5.0 min on 16 vCPUs (AMD EPYC)."]}}